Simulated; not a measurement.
{"formula": "Y6CuSb2", "space_group": "P-62m", "property": "relaxed structure and formation energy", "method": {"name": "r²SCAN+rVV10", "program": "dft", "known_error": "On compounds with a large volume per atom in our tests, it missed measured formation enthalpies by 0.06 eV per atom and volumes by 1.7% on average. Its competing phases and elements may have used any of our builds. Put on one zero, their energies agreed within 0.13 meV per atom in nine of ten, but about one magnetic run in fifty ended in another state."}, "notes": ["A learned potential took the relaxation's first steps, and DFT finished it. No distortion of lower symmetry was looked for, except any that an order of spins or orbitals brings, so the crystal may be unstable against one.", "The values with spin–orbit coupling rest on a further run, with no atom moved and the spins started along c. All the others leave it out.", "The hull is built from a list of measured and predicted phases of these elements, in the same method. Most of those were relaxed by a learned potential and then loosely by DFT, which in a few left the potential's cell as it was.", "In our tests the cohesive energies of 22 transition metals missed by 0.4 eV per atom on average, and a compound carries its elements' errors in proportion.", "The states at the Fermi level are averaged over about 0.1 eV.", "A label such as Y1 counts that element's sites, in the structure's order.", "The formation energy is relative to hcp Y (ferromagnetic in r²SCAN+rVV10, unlike the real metal; the moments lower that metal by about 40 meV per Y atom), fcc Cu and rhombohedral Sb.", "Our list of phases has no other structure of this formula, so none was compared.", "r²SCAN+rVV10 can give a metal moments that are too large, or that the real one lacks, and can choose the wrong order."], "structure": {"cell": {"a": 8.262, "c": 4.138}, "sites": [["Y", "3f", 0.4084, 0, 0], ["Y", "3g", 0.7591, 0, 0.5], ["Cu", "1a", 0, 0, 0], ["Sb", "2d", "1/3", "2/3", 0.5]], "relaxed_in": "r²SCAN+rVV10", "before_relaxation": {"source": "a calculated one from the Alexandria database", "space_group": "P-62m", "cell": {"a": 8.355, "c": 4.096}, "sites": [["Y", "3f", 0.4044, 0, 0], ["Y", "3g", 0.7554, 0, 0.5], ["Cu", "1a", 0, 0, 0], ["Sb", "2d", "1/3", "2/3", 0.5]]}}, "values": {"formation_energy_eV_per_atom": -0.715, "energy_above_hull_meV_per_atom": 0, "cohesive_energy_eV_per_atom": 4.69, "band_gap_eV": 0.0, "states_at_fermi_level_per_eV_per_atom": 0.64, "unenhanced_sommerfeld_coefficient_mJ_per_K2_per_mol_of_atoms": 1.51, "density_g_per_cm3": 5.71, "volume_Å3_per_atom": 27.18, "magnetic_order": "ferromagnetic", "kind_of_order_is_decided_in_this_method": true, "net_moment_μB_per_formula_unit": 5.27, "formation_energy_with_spin_orbit_eV_per_atom": -0.715, "band_gap_with_spin_orbit_eV": 0.0, "states_at_fermi_level_with_spin_orbit_per_eV_per_atom": 0.64, "dimensions_of_bonding": 3, "is_polar": false, "nearest_neighbours_Å": {"Y–Cu": 2.87, "Y–Sb": 3.2}, "neighbours": {"Y1": "4 Sb at 3.25 Å, 1 Cu at 3.37 Å and 6 Y (2 at 3.56 and 4 at 3.59 Å)", "Y2": "2 Cu at 2.87 Å (92° apart), 2 Sb at 3.20 Å and 8 Y (2 at 3.45, 2 at 3.56 and 4 at 3.59 Å)", "Cu": "9 Y (6 at 2.87 and 3 at 3.37 Å)", "Sb": "9 Y (3 at 3.20 and 6 at 3.25 Å)"}, "lowest_mixture_of_other_formulas": [{"formula": "Y5CuSb2", "space_group": "Pnma", "share_of_atoms": 0.889, "formation_energy_eV_per_atom": -0.803, "structure_is_by_analogy": true}, {"formula": "Y", "share_of_atoms": 0.111}], "energy_above_that_mixture_meV_per_atom": -1}, "run_times": {"relaxation_and_ground_state": ["The learned potential PET-MAD, first guess at the structure, which DFT may not use (9 atoms): 10 s on 4 vCPUs (AMD EPYC).", "r²SCAN+rVV10 single point, 4 runs (9 atoms): from 17 s (250 k-points, light settings) to 35 s (250 k-points, spin-polarised, light settings) on 4 vCPUs (AMD EPYC), summing to 1.7 min.", "r²SCAN+rVV10 single point, 8 runs (spin-polarised): from 13 s (9 atoms, 432 k-points) to 75 s (18 atoms, 180 k-points, light settings) on 16 vCPUs (AMD EPYC), summing to 5.1 min.", "r²SCAN+rVV10 relaxation, 4 runs (spin-polarised): from 21 s (9 atoms, 225 k-points, 5 steps) to 2.2 min (18 atoms, 216 k-points, 3 steps) on 16 vCPUs (AMD EPYC), summing to 4.4 min.", "r²SCAN+rVV10 single point, 2 runs (18 atoms, 5×5×5 k-mesh, spin-polarised, light settings): 2.4 to 7.3 min each on 16 vCPUs (AMD EPYC).", "r²SCAN+rVV10 single point with band energies (9 atoms, 432 k-points, bands at 98 k-points, spin-polarised): 28 s on 16 vCPUs (AMD EPYC).", "r²SCAN+rVV10 single point with density of states (9 atoms, 112 k-points, 896-point k-mesh for the density of states, spin-polarised): 20 s on 16 vCPUs (AMD EPYC).", "r²SCAN+rVV10+SOC single point with density of states (9 atoms, 112 k-points, 896-point k-mesh for the density of states): 40 s on 16 vCPUs (AMD EPYC).", "Together these used 5.6 vCPU-hours."]}}